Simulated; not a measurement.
{"formula": "MgS2", "space_group": "Pa-3", "property": "electronic permittivity and Born charges", "method": {"name": "HSE06 perturbation theory, with the ions held, on the structure from r²SCAN", "program": "dft", "known_error": "In our tests of HSE06 on 19 crystals without moments, the electronic permittivity was typically 2% from the measured one, and at worst 35% too low."}, "notes": ["The indices and the reflectance, at normal incidence, hold well below the gap and above the vibrations, and the polarisability is by Clausius and Mossotti's relation.", "Tensors have x along a and y in the plane of a and b, and a Born tensor is that of the atom at its site's listed position, with a row for each direction of the field.", "The structure's stability wasn't tested in HSE06.", "The remaining notes are on the crystal's structure and ground state.", "The gap in r²SCAN is typically 20 to 30% too narrow, by our tests."], "structure": {"cell": {"a": 6.108}, "sites": [["Mg", "4a", 0, 0, 0], ["S", "8c", 0.4011, 0.4011, 0.4011]], "relaxed_in": "r²SCAN", "starting_structure": "a calculated one from the Alexandria database"}, "values": {"electronic_permittivity": 4.99, "refractive_index": 2.23, "principal_refractive_indices": [2.233, 2.233, 2.233], "birefringence": 0.0, "reflectance_below_the_gap": 0.145, "electronic_polarisability_Å3_per_formula_unit": 7.76, "electronic_permittivity_tensor": [[4.99, 0, 0], [0, 4.99, 0], [0, 0, 4.99]], "born_charges_e": [{"site": "Mg", "mean": 2.29, "tensor": [[2.29, 0.21, -0.2], [-0.2, 2.29, 0.21], [0.21, -0.2, 2.29]]}, {"site": "S", "mean": -1.14, "tensor": [[-1.14, 0.22, 0.17], [0.17, -1.14, 0.22], [0.22, 0.17, -1.14]]}]}, "ground_state": {"method": "r²SCAN", "program": "dft", "energy_above_hull_meV_per_atom": 5, "magnetic_order": "none"}, "run_times": {"this_property": ["HSE06 single point (12 atoms, 3×3×3 k-mesh): 7 s on 16 vCPUs (AMD EPYC).", "HSE06 DFPT permittivity and Born charges with their ground state (12 atoms, 3×3×3 k-mesh, further k-points of its own for the field's response): 33 s on 16 vCPUs (AMD EPYC).", "Together these used 11 vCPU-minutes."]}}